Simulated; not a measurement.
{"formula": "Ho2Be2SiO7", "space_group": "P-42_1m", "property": "elastic stiffness", "method": {"name": "r²SCAN, from the stresses under strains of about 1% with the atoms relaxed, at 0 K", "program": "our DFT code", "known_error": "In our tests of r²SCAN on semiconductors and insulators without moments, the bulk modulus was typically 6% from the measured one (167 crystals), and the shear modulus 4%, mostly too high (57)."}, "notes": ["The constants are the independent ones, in Voigt's notation, with x along a and y in the plane of a and b.", "The first three moduli are a polycrystal's, as Hill's means of Reuss's and Voigt's bounds, and they give the sound speeds and the Debye temperature. The hydrostatic bulk modulus is a single crystal's, in the limit of zero pressure. The minimum conductivity is Cahill's estimate of what vibrations alone would carry in the same solid fully disordered, at high temperature, and isn't the crystal's.", "An elastically stable crystal can still have unstable vibrations.", "With 4f held in the core, any softening from those electrons' order or their response to a strain is left out. In our tests on 19 such crystals of trivalent lanthanides, eight of them elements, the bulk modulus was typically 4% from the measured one.", "The remaining notes are on the crystal's structure and ground state.", "Ho is calculated as trivalent, with its 4f electrons held in the core, so their moment and levels are left out. Its PAW file is pslibrary's, regenerated with an added f projector that was set by agreement with VASP.", "The gap in r²SCAN is usually too narrow, but the 4f levels that are left out, above all Pr's and Tb's, can really lie inside a wide gap, and make the real one narrower still."], "structure": {"cell": {"a": 7.25, "c": 4.73}, "sites": [["Ho", "4e", 0.1586, 0.6586, 0.4923], ["Be", "4e", 0.3628, 0.8628, 0.0415], ["Si", "2a", 0, 0, 0], ["O", "2c", 0, 0.5, 0.8172], ["O", "4e", 0.3585, 0.8585, 0.7079], ["O", "8f", 0.0818, 0.1623, 0.7984]], "relaxed_in": "r²SCAN", "starting_structure": "a measured one from the Crystallography Open Database"}, "values": {"bulk_modulus_GPa": 178, "shear_modulus_GPa": 99.4, "young_modulus_GPa": 251, "poisson_ratio": 0.26, "elastically_stable": true, "elastic_constants_GPa": {"C11": 329, "C12": 129, "C13": 95.3, "C33": 308, "C44": 85.0, "C66": 116}, "density_g_per_cm3": 6.52, "hydrostatic_bulk_modulus_GPa": 177, "bulk_modulus_bounds_GPa": [177, 178], "shear_modulus_bounds_GPa": [98.4, 100], "universal_anisotropy_index": 0.11, "bulk_over_shear_modulus": 1.79, "young_moduli_along_x_y_z_GPa": [267, 267, 268], "linear_compressibilities_along_x_y_z_per_TPa": [1.73, 1.73, 2.17], "longitudinal_sound_speed_km_per_s": 6.9, "transverse_sound_speed_km_per_s": 3.9, "mean_sound_speed_km_per_s": 4.34, "debye_temperature_K": 593, "minimum_lattice_thermal_conductivity_W_per_m_K": 1.7}, "ground_state": {"method": "r²SCAN", "program": "our DFT code", "energy_above_hull_meV_per_atom": 0, "magnetic_order_without_4f_moments": "none"}, "run_times": {"this_property": ["Our DFT code, r²SCAN relaxation in a fixed cell for the elastic constants, 5 runs (24 atoms, 72 k-points): from 12 s (2 steps) to 27 s (5 steps) on 16 vCPUs (AMD EPYC), summing to 1.8 min."]}}